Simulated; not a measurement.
{"formula": "Ca3Te2Se", "space_group": "Immm", "property": "electric field gradients and quadrupole couplings", "method": {"name": "r²SCAN+rVV10", "program": "dft", "known_error": "In our tests on 74 crystals, 83 quadrupole couplings of various elements lay typically 10% from the measured ones, and within 25% four times in five, though small ones can be far off."}, "notes": ["The gradients are for atoms at rest. Vzz is the tensor's principal value of largest size. A coupling is the size of eQVzz/h, for the isotope's tabulated quadrupole moment Q (Stone, IAEA, INDC(NDS)-0833, 2021). A site's number counts its element's sites in the structure's order.", "Spin–orbit coupling is left out, which can move the gradients at and beside Te. In our tests it moved some heavy elements' by next to nothing, and Bi's in Bi₂Se₃ by over half.", "The remaining notes are on the crystal's structure and ground state.", "The gap in r²SCAN+rVV10 is typically 20 to 30% too narrow, by our tests.", "With spin–orbit coupling a gap in r²SCAN+rVV10 is usually too narrow, so it needn't be nearer the real one than the gap without."], "values": {"sites": {"Ca1": {"Vzz_1e21_V_per_m2": 1.1, "asymmetry": 0.21, "Vzz_axis": "along b (towards a neighbouring Se)", "isotope": "43Ca", "quadrupole_coupling_size_MHz": 1.08, "highest_NQR_line_MHz": 0.231}, "Ca2": {"Vzz_1e21_V_per_m2": -0.34, "asymmetry": 0.61, "Vzz_axis": "along b (towards a neighbouring Te)", "isotope": "43Ca", "quadrupole_coupling_size_MHz": 0.34, "highest_NQR_line_MHz": 0.07}, "Te": {"Vzz_1e21_V_per_m2": 1.84, "asymmetry": 0.51}, "Se": {"Vzz_1e21_V_per_m2": -2.26, "asymmetry": 0.24}}}, "structure": {"cell": {"a": 4.372, "b": 6.224, "c": 13.181}, "sites": [["Ca", "2a", 0, 0, 0], ["Ca", "4i", 0, 0, 0.345], ["Te", "4j", 0.5, 0, 0.1692], ["Se", "2d", 0.5, 0, 0.5]], "relaxed_in": "r²SCAN+rVV10", "starting_structure": "a calculated one from the Alexandria database"}, "ground_state": {"method": "r²SCAN+rVV10", "program": "dft", "energy_above_hull_meV_per_atom": 23, "magnetic_order": "none"}, "run_times": {"this_property": ["r²SCAN+rVV10 single point with electric field gradients (6 atoms, 192 k-points): 10 s on 4 vCPUs (AMD EPYC)."]}}